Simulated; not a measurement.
{"formula": "NaAgP2O6", "space_group": "C2/c", "property": "spin–orbit splittings at the band edges", "method": {"name": "r²SCAN with spin–orbit coupling", "program": "dft", "known_error": "In our tests on 11 semiconductors with no atom heavier than tellurium, r²SCAN's split-off energies were typically 5% under the measured ones (in Carrier and Wei, arXiv:cond-mat/0403409), while its gaps are usually too narrow, and its spin splittings have had only one test against measurement (Sakano et al., arXiv:1205.3005)."}, "notes": ["The bands, and so the gap, were made self-consistent with spin–orbit coupling, with no atom moved.", "The crystal has an inversion, which with time reversal keeps every level twofold, so no band's spins are split.", "Coordinates of k are in the reciprocal axes of the conventional cell.", "The remaining notes are on the crystal's structure and ground state.", "r²SCAN puts Cu's and Ag's filled d levels too high, so such a compound's gap is typically 0.8 to 1.5 eV too narrow, and can close."], "values": {"r²SCAN_gap_without_the_coupling_eV": 3.24, "r²SCAN_gap_with_the_coupling_eV": 3.18, "valence_top_at": "zone-boundary point k = (1, 0, 0)", "conduction_bottom_at": "Γ", "valence_spin_splitting_meV": 0, "valence_spin_splitting_coefficient_α_eV_Å": 0, "conduction_spin_splitting_meV": 0, "conduction_spin_splitting_coefficient_α_eV_Å": 0}, "structure": {"cell": {"a": 10.378, "b": 10.295, "c": 4.67, "beta": 95.71}, "sites": [["Na", "4e", 0, 0.213, 0.25], ["Ag", "4e", 0, 0.5966, 0.25], ["P", "8f", 0.2162, 0.0876, 0.7778], ["O", "8f", 0.1321, 0.1983, 0.6823], ["O", "8f", 0.1398, 0.3993, 0.204], ["O", "8f", 0.1717, 0.0394, 0.0828]], "relaxed_in": "r²SCAN", "starting_structure": "a calculated one from the Alexandria database"}, "ground_state": {"method": "r²SCAN", "program": "dft", "energy_above_hull_meV_per_atom": 24, "magnetic_order": "none"}, "notes_on_the_results": {"notes": ["Without the coupling, neither edge is a threefold level that lies clear of the other bands, so no split-off energy is given."]}, "run_times": {"this_property": ["r²SCAN+SOC single point with band energies (20 atoms, 40 k-points, with a search for the band edges over many further k-points): 23 s on 16 vCPUs (Intel Xeon)."]}}